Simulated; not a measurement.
{"formula": "In5S5Br", "space_group": "Pmn2_1", "property": "phonon spectrum", "method": {"name": "harmonic phonons by finite displacements in r²SCAN", "program": "The DFT code for the forces and phonopy 4.13 for the interpolation, with our own scripts for the force constants and sums", "known_error": "In our tests of r²SCAN on insulators without moments, the highest optical frequency at Γ, without any longitudinal shift, was typically 1.3% from the measured one (91 crystals) and the entropy at 298 K 1.2% (62), with nine in ten within about 6 and 4%, but one soft polar mode was 30% too low."}, "notes": ["The force constants are from frozen waves at 8 distinct wavevectors, on a superlattice that is at least 7 Å across.", "The LO–TO splitting is from Born charges and ε∞ found by perturbation theory with r²SCAN.", "The optical frequencies at Γ are without the shift of the longitudinal modes.", "On a superlattice under 10 Å across the displacements may be off by 5% or more, since it has few of the long waves on which they rest.", "The sums over the modes are given whether or not the crystal survives to each temperature, and leave out anharmonicity and thermal expansion.", "An instability between the calculated wavevectors could be missed, as could a weak one to a uniform strain.", "The Debye temperature is that of a Debye spectrum with the same mean frequency, and can lie far from the usual one, which rests on the sound waves.", "The dispersion's lines are in the reciprocal axes of the conventional cell, and run from Γ up to the wave that doubles the primitive cell. A point with * is interpolated, which is least sure for the lowest branches, and can make a real mode imaginary. At ζ = 0 the longitudinal modes have their shift for that direction. On a superlattice under 10 Å across, a low mode with * can be off by half or more, as one was in our test of HfVGe.", "Wavevectors q are in the reciprocal axes of the conventional cell.", "The remaining notes are on the crystal's structure and ground state.", "The gap in r²SCAN is typically 20 to 30% too narrow, by our tests."], "structure": {"cell": {"a": 3.954, "b": 9.14, "c": 15.134}, "sites": [["In", "2a", 0, 0.0232, 0], ["In", "2a", 0, 0.3165, 0.0474], ["In", "2a", 0, 0.3822, 0.646], ["In", "2a", 0, 0.6324, 0.8492], ["In", "2a", 0, 0.8969, 0.271], ["S", "2a", 0, 0.0638, 0.4078], ["S", "2a", 0, 0.27, 0.807], ["S", "2a", 0, 0.4434, 0.1973], ["S", "2a", 0, 0.5267, 0.4968], ["S", "2a", 0, 0.8037, 0.1067], ["Br", "2a", 0, 0.8998, 0.7054]], "relaxed_in": "r²SCAN", "starting_structure": "a measured one from the Crystallography Open Database"}, "values": {"has_imaginary_modes": false, "highest_frequency_cm-1": 332, "optical_frequencies_at_gamma_cm-1": [19, 22, 32, 34, 38, 41, 45, 48, 52, 58, 58, 59, 64, 65, 65, 66, 71, 74, 81, 81, 82, 83, 84, 89, 97, 102, 102, 125, 128, 142, 149, 165, 165, 180, 183, 195, 198, 204, 206, 209, 213, 219, 221, 230, 237, 244, 248, 250, 250, 254, 254, 255, 261, 261, 268, 272, 274, 280, 291, 293, 297, 322, 328], "highest_longitudinal_frequency_at_gamma_cm-1": 332, "frequencies_at_zone_boundary_cm-1": {"q = (0, 0, 1/2)": [18, 18, 19, 19, 28, 28, 31, 31, 41, 41, 50, 50, 56, 56, 61, 61, 65, 65, 71, 71, 81, 81, 81, 81, 83, 83, 99, 99, 102, 102, 127, 127, 146, 146, 165, 165, 182, 182, 196, 196, 205, 205, 214, 214, 224, 224, 239, 239, 247, 247, 249, 249, 254, 254, 261, 261, 268, 268, 272, 272, 292, 292, 299, 299, 326, 326], "q = (0, 1/2, 0)": [18, 19, 25, 29, 30, 37, 37, 38, 45, 45, 47, 54, 56, 58, 58, 61, 67, 70, 73, 78, 80, 80, 81, 82, 82, 83, 89, 92, 106, 108, 121, 123, 126, 134, 173, 177, 180, 183, 198, 203, 204, 206, 213, 214, 220, 223, 240, 243, 248, 249, 251, 251, 253, 253, 254, 262, 262, 267, 278, 278, 284, 291, 296, 296, 324, 329], "q = (0, 1/2, 1/2)": [19, 19, 28, 28, 35, 35, 39, 39, 40, 40, 49, 49, 56, 56, 65, 65, 66, 66, 77, 77, 80, 80, 81, 81, 82, 82, 90, 90, 106, 106, 122, 122, 131, 131, 175, 175, 182, 182, 201, 201, 205, 205, 209, 209, 224, 224, 241, 241, 248, 248, 252, 252, 253, 253, 259, 259, 262, 262, 278, 278, 289, 289, 296, 296, 327, 327], "q = (1/2, 1/2, 0)": [30, 30, 43, 43, 53, 53, 57, 57, 64, 64, 67, 67, 68, 68, 76, 76, 78, 78, 84, 84, 89, 89, 98, 98, 101, 101, 108, 108, 116, 116, 135, 135, 150, 150, 171, 171, 183, 183, 206, 206, 211, 211, 224, 224, 229, 229, 239, 239, 246, 246, 251, 251, 262, 262, 269, 269, 272, 272, 280, 280, 291, 291, 306, 306, 320, 320], "q = (1/2, 1/2, 1/2)": [31, 31, 43, 43, 53, 53, 57, 57, 64, 64, 67, 67, 68, 68, 76, 76, 78, 78, 84, 84, 89, 89, 98, 98, 101, 101, 107, 107, 116, 116, 135, 135, 150, 150, 171, 171, 183, 183, 206, 206, 211, 211, 225, 225, 228, 228, 237, 237, 247, 247, 252, 252, 262, 262, 269, 269, 271, 271, 280, 280, 291, 291, 306, 306, 320, 320], "q = (1/2, 0, 0)": [31, 31, 43, 43, 53, 53, 56, 56, 62, 62, 69, 69, 70, 70, 74, 74, 81, 81, 85, 85, 92, 92, 100, 100, 107, 107, 109, 109, 116, 116, 132, 132, 141, 141, 174, 174, 182, 182, 201, 201, 216, 216, 225, 225, 225, 225, 236, 236, 247, 247, 254, 254, 263, 263, 270, 270, 272, 272, 279, 279, 292, 292, 306, 306, 319, 319], "q = (1/2, 0, 1/2)": [31, 31, 43, 43, 52, 52, 57, 57, 62, 62, 68, 68, 69, 69, 76, 76, 79, 79, 84, 84, 93, 93, 101, 101, 107, 107, 109, 109, 115, 115, 133, 133, 140, 140, 174, 174, 181, 181, 201, 201, 216, 216, 224, 224, 226, 226, 236, 236, 247, 247, 255, 255, 262, 262, 269, 269, 273, 273, 278, 278, 292, 292, 306, 306, 319, 319]}, "dispersion_cm-1": {"(ζ, 0, 0)": {"ζ = 0": [0, 0, 0, 19, 31, 32, 34, 38, 41, 45, 48, 52, 58, 58, 59, 65, 65, 65, 66, 71, 74, 81, 81, 83, 83, 89, 90, 97, 102, 102, 125, 128, 142, 149, 165, 165, 183, 184, 195, 198, 206, 209, 213, 219, 221, 230, 231, 237, 244, 248, 250, 250, 253, 255, 260, 261, 268, 272, 274, 280, 291, 293, 297, 303, 322, 328], "ζ = 1/4*": [27, 32, 36, 38, 42, 43, 45, 48, 49, 52, 57, 57, 60, 67, 68, 75, 79, 82, 86, 87, 89, 92, 94, 95, 96, 100, 103, 104, 113, 117, 117, 119, 139, 141, 166, 167, 178, 186, 205, 206, 210, 212, 219, 221, 224, 229, 233, 234, 242, 248, 251, 257, 261, 264, 265, 266, 270, 272, 275, 281, 286, 287, 300, 304, 317, 322], "ζ = 1/2": [31, 31, 43, 43, 53, 53, 56, 56, 62, 62, 69, 69, 70, 70, 74, 74, 81, 81, 85, 85, 92, 92, 100, 100, 107, 107, 109, 109, 116, 116, 132, 132, 141, 141, 174, 174, 182, 182, 201, 201, 216, 216, 225, 225, 225, 225, 236, 236, 247, 247, 254, 254, 263, 263, 270, 270, 272, 272, 279, 279, 292, 292, 306, 306, 319, 319]}, "(0, ζ, 0)": {"ζ = 0": [0, 0, 0, 19, 22, 32, 34, 41, 42, 45, 49, 52, 58, 58, 61, 64, 65, 66, 66, 73, 74, 81, 81, 83, 83, 84, 89, 101, 102, 107, 128, 129, 142, 149, 165, 165, 180, 183, 195, 198, 204, 206, 209, 214, 221, 230, 237, 244, 248, 248, 250, 253, 254, 255, 261, 261, 262, 268, 274, 280, 283, 291, 293, 298, 322, 332], "ζ = 1/4*": [15, 17, 19, 25, 28, 34, 37, 39, 40, 42, 50, 52, 56, 58, 60, 63, 66, 66, 71, 73, 77, 80, 80, 82, 83, 86, 88, 98, 102, 107, 126, 128, 133, 138, 170, 173, 180, 183, 198, 199, 204, 206, 211, 215, 220, 226, 239, 243, 248, 249, 249, 253, 253, 254, 259, 261, 262, 267, 276, 278, 284, 291, 295, 297, 323, 331], "ζ = 1/2": [18, 19, 25, 29, 30, 37, 37, 38, 45, 45, 47, 54, 56, 58, 58, 61, 67, 70, 73, 78, 80, 80, 81, 82, 82, 83, 89, 92, 106, 108, 121, 123, 126, 134, 173, 177, 180, 183, 198, 203, 204, 206, 213, 214, 220, 223, 240, 243, 248, 249, 251, 251, 253, 253, 254, 262, 262, 267, 278, 278, 284, 291, 296, 296, 324, 329]}, "(0, 0, ζ)": {"ζ = 0": [0, 0, 0, 19, 22, 32, 35, 38, 41, 46, 48, 52, 58, 59, 61, 64, 65, 65, 68, 71, 74, 81, 81, 83, 83, 84, 97, 98, 102, 105, 125, 128, 142, 149, 165, 165, 180, 183, 196, 198, 204, 206, 212, 213, 219, 229, 237, 241, 245, 248, 250, 250, 253, 254, 261, 261, 267, 268, 272, 274, 291, 292, 297, 300, 325, 328], "ζ = 1/4*": [10, 12, 15, 19, 22, 29, 36, 37, 37, 46, 47, 54, 57, 57, 61, 61, 64, 65, 69, 73, 77, 81, 81, 83, 83, 83, 98, 98, 101, 104, 126, 128, 143, 148, 165, 165, 181, 183, 196, 197, 204, 206, 213, 214, 220, 228, 238, 241, 246, 248, 249, 250, 254, 254, 261, 261, 267, 270, 270, 274, 291, 292, 298, 300, 325, 327], "ζ = 1/2": [18, 18, 19, 19, 28, 28, 31, 31, 41, 41, 50, 50, 56, 56, 61, 61, 65, 65, 71, 71, 81, 81, 81, 81, 83, 83, 99, 99, 102, 102, 127, 127, 146, 146, 165, 165, 182, 182, 196, 196, 205, 205, 214, 214, 224, 224, 239, 239, 247, 247, 249, 249, 254, 254, 261, 261, 268, 268, 272, 272, 292, 292, 299, 299, 326, 326]}}, "density_of_states": {"bin_width_cm-1": 20, "percent_of_modes": [1, 6, 10, 11, 11, 7, 4, 1, 3, 4, 7, 8, 7, 11, 5, 3, 2]}, "mean_frequency_cm-1": 159, "mean_frequency_by_element_cm-1": {"In": 100, "S": 230, "Br": 96}, "debye_temperature_of_the_mean_frequency_K": 304, "widest_gap_cm-1": 15, "branch_groups": [{"branches": 34, "range_cm-1": [0, 150], "kinetic_energy_percent": {"In": 72, "Br": 17, "S": 11}}, {"branches": 30, "range_cm-1": [165, 306], "kinetic_energy_percent": {"S": 82, "In": 18}}, {"branches": 2, "range_cm-1": [317, 332], "kinetic_energy_percent": {"S": 91}}], "zero_point_energy_meV_per_atom": 29.5, "vibrational_free_energy_meV_per_atom": {"50 K": 28, "100 K": 23, "200 K": -1, "298 K": -35, "600 K": -183, "1000 K": -438}, "vibrational_entropy_J_per_K_mol_atoms": {"50 K": 6.6, "100 K": 15.4, "200 K": 28.8, "298 K": 37.9, "600 K": 54.7, "1000 K": 67.3}, "isochoric_heat_capacity_J_per_K_mol_atoms": {"50 K": 9.3, "100 K": 16.3, "200 K": 21.8, "298 K": 23.4, "600 K": 24.5, "1000 K": 24.8}, "isochoric_specific_heat_at_298_K_J_per_g_K": 0.316, "mean_on_site_force_constant_N_per_m": {"In": 100, "S": 108, "Br": 48}, "rms_displacement_along_one_axis_at_298_K_Å": {"In": 0.145, "S": 0.114, "Br": 0.127}, "rms_displacement_along_one_axis_at_0_K_Å": {"In": 0.047, "S": 0.054, "Br": 0.05}, "rms_displacement_by_axis_at_298_K_Å": {"In": {"a": 0.141, "b": 0.147, "c": 0.147}, "S": {"a": 0.104, "b": 0.119, "c": 0.118}, "Br": {"a": 0.119, "b": 0.122, "c": 0.14}}}, "ground_state": {"method": "r²SCAN", "program": "dft", "energy_above_hull_meV_per_atom": 6, "magnetic_order": "none"}, "notes_on_the_results": {"notes": ["The zone's boundary is listed only where a wave doubles the cell. The softest mode there has 96% of its kinetic energy on In, and moves the atoms mostly along a. In moves furthest."]}, "run_times": {"this_property": ["r²SCAN single point (22 atoms, 64 k-points): 90 s on 4 vCPUs (Intel Xeon).", "r²SCAN single point, 178 runs: from 10 s (22 atoms, 64 k-points) to 2.1 min (44 atoms, 32 k-points) on 16 vCPUs, summing to 1.9 h.", "r²SCAN DFPT permittivity and Born charges with their ground state (22 atoms, 42 k-points, further k-points of its own for the field's response): 1.9 min on 16 vCPUs (Intel Xeon).", "phonopy, phonon spectrum and thermal properties from given force constants (22 atoms): 4 s on 4 vCPUs (AMD EPYC).", "phonopy, phonon density of states from given force constants (22 atoms): 2 s on 4 vCPUs (AMD EPYC).", "phonopy, phonon dispersion from given force constants (22 atoms): 2 s on 4 vCPUs (AMD EPYC).", "Together these used 31 vCPU-hours."]}}